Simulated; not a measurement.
{"formula": "VMo2B2", "space_group": "P4/mbm", "property": "electric field gradients and quadrupole couplings", "method": {"name": "r²SCAN", "program": "dft", "known_error": "In our tests on 74 crystals, 83 quadrupole couplings of various elements lay typically 10% from the measured ones, and within 25% four times in five, though small ones can be far off."}, "notes": ["The gradients are for atoms at rest. Vzz is the tensor's principal value of largest size. A coupling is the size of eQVzz/h, for the isotope's tabulated quadrupole moment Q (Stone, IAEA, INDC(NDS)-0833, 2021)."], "caution": "Some of these results are doubtful; see the notes after them.", "structure": {"cell": {"a": 5.877, "c": 3.122}, "sites": [["V", "2a", 0, 0, 0], ["Mo", "4h", 0.1783, 0.6783, 0.5], ["B", "4g", 0.3872, 0.8872, 0]], "relaxed_in": "r²SCAN", "starting_structure": "a calculated one from the Open Quantum Materials Database"}, "values": {"sites": {"V": {"Vzz_1e21_V_per_m2": -0.92, "asymmetry": 0.0, "isotope": "51V", "quadrupole_coupling_size_MHz": 1.15, "highest_NQR_line_MHz": 0.247}, "Mo": {"Vzz_1e21_V_per_m2": -1.6, "asymmetry": 0.76, "isotope": "95Mo", "quadrupole_coupling_size_MHz": 0.849, "highest_NQR_line_MHz": 0.234}, "B": {"Vzz_1e21_V_per_m2": 0.13, "asymmetry": 0.95, "Vzz_axis": "at right angles to c (towards a neighbouring B)", "isotope": "11B", "quadrupole_coupling_size_MHz": 0.127, "highest_NQR_line_MHz": 0.072}}}, "ground_state": {"method": "r²SCAN", "program": "dft", "energy_above_hull_meV_per_atom": 0, "magnetic_order": "none"}, "notes_on_the_results": {"notes": ["By Löwdin's projections, B's p orbital along the axis of Vzz holds 0.86 electrons, and the two across it 0.91 each on average. These counts move charge from anions to cations, so they compare only between sites with like neighbours, and to about 0.03 electron. In our tests an imbalance of under 0.2 electron followed the gradient poorly.", "At V and Mo, a coarser mesh of k-points may change the gradient by up to a quarter, or by 0.04 × 10²¹ V/m² where it is small.", "Where the asymmetry is near 1, Vzz's sign and axis say little."]}, "run_times": {"this_property": ["r²SCAN single point with electric field gradients (10 atoms, 3,744 k-points): 10 s on 16 vCPUs (AMD EPYC).", "r²SCAN single point with electric field gradients (10 atoms, 1,664 k-points): 19 s on 4 vCPUs (AMD EPYC).", "r²SCAN single point (10 atoms, 784 k-points): 18 s on 4 vCPUs (AMD EPYC).", "Together these used 5.1 vCPU-minutes."]}}